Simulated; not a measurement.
{"formula": "CuAlGeS4", "space_group": "I-4", "property": "surface energy and band edges", "of": {"face": "(1 1 0)", "termination": "half a plane of GeS2, with CuAlS2 at 1.87 Å beneath it as cut"}, "method": {"name": "r²SCAN on a slab, with HSE06 for the band edges that are marked so", "program": "dft", "known_error": "In our tests on ten faces, ionisation energies were on average 0.4 eV off in HSE06 and 0.8 in r²SCAN, and up to 1.1 and 1.7 too low (MgO), and seven faces' affinities 0.3 and 0.4 eV off on average, and up to 0.9 and 1.2; the surface energy is untested."}, "notes": ["The band edges are the crystal's own, and leave out the face's states in the gap.", "The cut leaves half of one plane on each side, and a face that ends in a whole plane can have very different values.", "The cut breaks 5.3 Cu–S (2.30 Å) and 5.3 Ge–S (2.23 Å) bonds per nm², for the two new faces together.", "The slab is bare and stoichiometric. A learned potential (PET-OMat) chose its cut and starting positions, from which r²SCAN relaxed it, with its middle held. A reconstruction may have been missed.", "The remaining notes are on the crystal's structure and ground state.", "r²SCAN puts Cu's and Ag's filled d levels too high, so such a compound's gap is typically 0.6 to 1.1 eV too narrow, and can close."], "caution": "Some of these results are doubtful; see the notes after them.", "values": {"surface_energy_J_per_m2": 0.66, "ionisation_energy_eV": 6.1, "electron_affinity_eV": 4.04, "ionisation_energy_hse06_eV": 6.68, "electron_affinity_hse06_eV": 3.71, "gap_at_face_eV": 1.77, "filled_surface_states_above_valence_top_eV": 0.18, "empty_surface_states_below_conduction_bottom_eV": 0.11, "tensile_surface_stress_averaged_over_directions_N_per_m": 1.6, "outer_atoms_move_out_from_slab_middle_A": {"S": {"least": -0.55, "greatest": -0.13}, "Ge": -0.79}}, "structure": {"cell": {"a": 5.338, "c": 10.031}, "sites": [["Cu", "2a", 0, 0, 0], ["Al", "2b", 0, 0, 0.5], ["Ge", "2c", 0, 0.5, 0.25], ["S", "8g", 0.2452, 0.2498, 0.3719]], "relaxed_in": "r²SCAN", "starting_structure": "a calculated one, made by putting other elements into a structure from the Materials Project or the Crystallography Open Database and relaxing it with the learned potential PET-OMat", "slab": {"atoms": 84, "thickness_A": 22.6, "surface_cell": {"a": 7.55, "b": 10.03, "gamma": 90.0}}}, "ground_state": {"method": "r²SCAN", "program": "dft", "energy_above_hull_meV_per_atom": 0, "magnetic_order": "none"}, "notes_on_the_results": {"notes": ["Relaxing forms new S–S bonds of 2.12 Å.", "It moves S atoms by up to 1.7 Å, so the values are of a face that has rearranged, and may no longer end as it was cut.", "Another cut of this face, which the learned potential puts about as low or lower, wasn't calculated to the end or failed a check."]}, "run_times": {"this_property": ["The learned potential PET-OMat, first guess at the structure, which DFT may not use (7 atoms): 11 s on 4 vCPUs (AMD EPYC).", "The learned potential PET-OMat, screening and relaxations of candidate slabs, 5 runs (at most 128 atoms): from 42 s (1 face) to 5.0 min (13 faces) on 16 vCPUs, summing to 9.0 min.", "r²SCAN single point, 23 runs: from 14 s (28 atoms, 16 k-points, cell with vacuum) to 2.9 min (56 atoms, 66 k-points, cell with vacuum) on 16 vCPUs (AMD EPYC), summing to 18 min.", "r²SCAN single point, 9 runs: from 9 s (7 atoms, 80 k-points) to 39 s (28 atoms, 16 k-points, cell with vacuum) on 4 vCPUs (AMD EPYC), summing to 2.6 min.", "r²SCAN relaxation in a fixed cell, 6 runs (cell with vacuum): from 13 s (28 atoms, 9 k-points, 5 steps) to 68 s (84 atoms, 6 k-points, 5 steps) on 16 vCPUs (AMD EPYC), summing to 3.5 min.", "r²SCAN single point with band energies, 3 runs (cell with vacuum): from 44 s (28 atoms, 16 k-points, bands at 38 k-points) to 1.7 min (84 atoms, 6 k-points, bands at 14 k-points) on 16 vCPUs (AMD EPYC), summing to 3.5 min.", "r²SCAN single point with band energies, 2 runs (7 atoms, bands at 1 k-point): 7 s (75 k-points) and 7 s (4×4×4 k-mesh) on 4 vCPUs (AMD EPYC).", "HSE06 single point with band energies (7 atoms, 75 k-points, bands at 5 k-points): 15 s on 16 vCPUs (AMD EPYC).", "HSE06 single point, 3 runs (cell with vacuum): from 34 s (21 atoms, 9 k-points) to 97 s (56 atoms, 4 k-points) on 16 vCPUs (AMD EPYC), summing to 3.7 min.", "Together these used 10 vCPU-hours.", "These runs were for 7 cuts of its faces together."]}}